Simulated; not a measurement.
{"material": "PbZrO₃/La₀.₅Bi₀.₅InO₃ on BaHf₀.₅Sn₀.₅O₃(001)", "family": "junctions of perovskite oxides", "design": {"substrate": "BaHf0.5Sn0.5O3", "face": "001", "first": "PbZrO3", "second": "La0.5Bi0.5InO3"}, "junction": "PbZrO₃/La₀.₅Bi₀.₅InO₃ on BaHf₀.₅Sn₀.₅O₃(001)", "structure": "perovskite", "substrate": "BaHf₀.₅Sn₀.₅O₃", "face": "(001)", "method": {"program": "dft", "version": "0.2.0 for most permittivities and relaxations of superlattices", "settings": "PAW at 520 eV. Each layer is relaxed in r²SCAN as a strained bulk crystal. Its band edges are those of a dielectric-dependent hybrid, which is PBE0 with its share of exact exchange set once to the inverse of the layer's electronic permittivity in r²SCAN. r²SCAN adds the shifts from a finer k-mesh and from spin–orbit coupling. The potentials at the atoms of an r²SCAN superlattice line up the two layers, whose middles are held while the interfaces relax, and the barriers are the mean of its two interfaces'."}, "check_against_measurements": {"summary": "The barrier for holes was compared with five measured junctions (Schafranek et al., 2011; Treske et al., 2015; Baniecki et al., 2017; Kim et al., 2019; Hoffmann et al., 2026), which are too few for a verdict. Two of the five are photoemission values that their authors think 0.3 and 0.4 eV too small, and two more junctions were left out since laboratories disagree. Its mean error was 0.58 eV in a value, more than the measured values' mean size of 0.34 eV, and 0.43 eV in a change between two junctions, which beats predicting no change (0.73 eV) only through one of the five. Two barriers calculated as 1.1 eV were measured as 0.16 and 0.30 eV, and one calculated as −0.54 eV as 0.15 eV. HSE06, which hadn't been chosen beforehand, did better on the same five, with 0.37 eV in a value and 0.16 eV in a change. The barrier for electrons did worse than predicting no change, with a mean error of 1.2 eV on six junctions, whose values were derived from valence offsets and gaps, or from tunnelling fits that their authors call underestimates (Kim et al., 2017 and 2019; Cho et al., 2021). Alloys and the gaps are unchecked.", "properties": {"barrier for holes": {"bar": "missed, with too few cases, an error in a change of 0.43 eV, against a bar of 0.35 and 0.73 for predicting no change, and an error in a value of 0.58 eV, against a bar of 0.17", "least_change_taken_as_resolved": "0.75 eV"}}, "failed": {"barrier for electrons": "an error in a change of 0.83 eV, against a bar of 0.13 and 0.27 for predicting no change"}}, "warnings": "An alloy is one small ordered cell, the interfaces are undoped, and the atoms don't vibrate. Whether a layer could be grown, or would relax its strain, separate or take another structure, is untested. Each bulk layer keeps a centre of inversion, so a ferroelectric is calculated unpolarised. The superlattice's free planes can polarise. In five junctions with a titanate, barring their moves in the plane changed the r²SCAN line-up by up to 0.05 eV. Relaxed in the DFT code's r²SCAN, eleven alloys' lattice constants lay from 0.1% below to 0.8% above the interpolated ones, so an alloy's strains can be out by that much. Two B cations in equal amounts are in rock-salt order, whose gap may be far from a random alloy's. The layers share an AO plane at one interface and a BO₂ plane at the other, and the barriers are the mean of the two. Those planes leave no charge even where the cations' valences differ, so any electron gas is left out.", "definitions": "The barrier for electrons is the second layer's conduction edge less the first's, and that for holes is the first's valence edge less the second's. Of the four methods, the last is the result, and the only one that the check against measurements speaks of. The substrate only sets the lattice in the plane. Strain is positive under tension, against a lattice that in an alloy is interpolated linearly between calculated ones.", "barriers_from_the_first_layer_into_the_second_eV": {"r²SCAN": {"electrons": 0.551, "holes": -0.03}, "HSE06": {"electrons": 0.609, "holes": 0.06}, "dielectric-dependent hybrid": {"electrons": 0.657, "holes": 0.157}, "that hybrid with spin–orbit coupling": {"electrons": 0.464, "holes": 0.152}}, "calculated_alignment": "straddling (type I)", "layers": [{"material": "PbZrO₃", "is_an_ordered_model_of_an_alloy": false, "strains_along_the_cell_vectors_in_the_plane_percent": [0.5, 0.5], "principal_strains_in_the_plane_percent": [0.5, 0.5], "strain_along_the_growth_percent": -0.56, "mean_bonds_A": {"Zr–O": 2.11}, "mean_B_O_B_angles_degrees": {"in the plane": 158.1, "across the plane": 156.7}, "electronic_permittivity_r2scan": 5.92, "share_of_exact_exchange": 0.169, "orbitals_of_the_edges_r2scan": {"valence": {"O 2p": 0.768, "Pb 6s": 0.222, "Pb 6p": 0.006}, "conduction": {"O 2s": 0.137, "O 2p": 0.057, "Zr 4s": 0.011, "Zr 5s": 0.011, "Zr 4d": 0.109, "Pb 6p": 0.674}}, "gap_eV": {"r²SCAN": 2.978, "HSE06": 3.553, "dielectric-dependent hybrid": 3.677, "that hybrid with spin–orbit coupling": 3.345}, "structure_before_relaxing_A": {"symbols": ["O", "O", "O", "O", "O", "O", "O", "O", "O", "O", "O", "O", "Zr", "Zr", "Zr", "Zr", "Pb", "Pb", "Pb", "Pb"], "cell": [[5.875, 0.0, 0.0], [0.0, 5.875, 0.0], [0.0, 0.0, 8.242491]], "positions": [[1.321875, 1.615625, -0.206075], [4.259375, 1.321875, 0.206075], [1.615625, 4.553125, -0.206075], [4.553125, 4.259375, 0.206075], [0.293733, 0.0, 2.060623], [2.643767, 2.9375, 2.060623], [1.321875, 1.615625, 4.32732], [4.259375, 1.321875, 3.915171], [1.615625, 4.553125, 4.32732], [4.553125, 4.259375, 3.915171], [-0.293733, 0.0, 6.181869], [3.231233, 2.9375, 6.181869], [0.0, 0.0, 0.0], [2.9375, 2.9375, 0.0], [0.0, 0.0, 4.121246], [2.9375, 2.9375, 4.121246], [2.9375, 0.0, 2.060623], [0.0, 2.9375, 2.060623], [2.9375, 0.0, 6.181869], [0.0, 2.9375, 6.181869]]}, "structure_after_relaxing_A": {"symbols": ["O", "O", "O", "O", "O", "O", "O", "O", "O", "O", "O", "O", "Zr", "Zr", "Zr", "Zr", "Pb", "Pb", "Pb", "Pb"], "cell": [[5.875, 0.0, 0.0], [0.0, 5.875, 0.0], [0.0, 0.0, 8.221099]], "positions": [[1.30396, 1.631605, 7.892374], [4.24146, 1.305895, 0.328725], [1.63354, 4.569105, 7.892374], [4.57104, 4.243395, 0.328725], [0.422273, 0.040241, 2.055275], [2.515227, 2.977741, 2.055275], [1.30396, 1.631605, 4.439275], [4.24146, 1.305895, 3.781824], [1.63354, 4.569105, 4.439275], [4.57104, 4.243395, 3.781824], [5.452727, -0.040241, 6.165825], [3.359773, 2.897259, 6.165825], [0.0, 0.0, -0.0], [2.9375, 2.9375, -0.0], [-0.0, 0.0, 4.11055], [2.9375, 2.9375, 4.11055], [3.001182, -0.05904, 2.055275], [-0.063682, 2.87846, 2.055275], [2.873818, 0.05904, 6.165825], [0.063682, 2.99654, 6.165825]]}}, {"material": "La₀.₅Bi₀.₅InO₃", "is_an_ordered_model_of_an_alloy": true, "strains_along_the_cell_vectors_in_the_plane_percent": [1.03, 1.03], "principal_strains_in_the_plane_percent": [1.03, 1.03], "strain_along_the_growth_percent": -0.86, "mean_bonds_A": {"In–O": 2.186}, "mean_B_O_B_angles_degrees": {"in the plane": 142.7, "across the plane": 139.6}, "electronic_permittivity_r2scan": 5.15, "share_of_exact_exchange": 0.194, "orbitals_of_the_edges_r2scan": {"valence": {"O 2p": 0.836, "La 5d": 0.011, "Bi 6s": 0.127, "Bi 6p": 0.006}, "conduction": {"O 2s": 0.15, "O 2p": 0.177, "In 5s": 0.368, "In 5p": 0.021, "La 6s": 0.071, "La 5d": 0.016, "La 4f": 0.007, "Bi 6s": 0.032, "Bi 6p": 0.151}}, "gap_eV": {"r²SCAN": 3.499, "HSE06": 4.222, "dielectric-dependent hybrid": 4.491, "that hybrid with spin–orbit coupling": 3.961}, "structure_before_relaxing_A": {"symbols": ["O", "O", "O", "O", "O", "O", "O", "O", "O", "O", "O", "O", "In", "In", "In", "In", "La", "Bi", "La", "Bi"], "cell": [[5.875, 0.0, 0.0], [0.0, 5.875, 0.0], [0.0, 0.0, 8.173503]], "positions": [[1.321875, 1.615625, -0.204329], [4.259375, 1.321875, 0.204329], [1.615625, 4.553125, -0.204329], [4.553125, 4.259375, 0.204329], [0.293762, 0.0, 2.043376], [2.643738, 2.9375, 2.043376], [1.321875, 1.615625, 4.29108], [4.259375, 1.321875, 3.882422], [1.615625, 4.553125, 4.29108], [4.553125, 4.259375, 3.882422], [-0.293762, 0.0, 6.130127], [3.231262, 2.9375, 6.130127], [0.0, 0.0, 0.0], [2.9375, 2.9375, 0.0], [0.0, 0.0, 4.086751], [2.9375, 2.9375, 4.086751], [2.9375, 0.0, 2.043376], [0.0, 2.9375, 2.043376], [2.9375, 0.0, 6.130127], [0.0, 2.9375, 6.130127]]}, "structure_after_relaxing_A": {"symbols": ["O", "O", "O", "O", "O", "O", "O", "O", "O", "O", "O", "O", "In", "In", "In", "In", "La", "Bi", "La", "Bi"], "cell": [[5.875, 0.0, 0.0], [0.0, 5.875, 0.0], [0.0, 0.0, 8.15291]], "positions": [[1.118551, 1.811937, 7.607696], [4.006558, 1.104772, 0.396245], [1.868442, 4.770228, 7.756664], [4.756449, 4.063063, 0.545214], [0.644427, 0.25837, 2.038227], [2.170988, 3.182323, 2.038227], [1.118551, 1.811937, 4.621668], [4.006558, 1.104772, 3.68021], [1.868442, 4.770228, 4.4727], [4.756449, 4.063063, 3.531241], [5.230573, -0.25837, 6.114682], [3.704012, 2.692677, 6.114682], [-0.0, -0.0, 0.0], [2.9375, 2.9375, 0.0], [-0.0, -0.0, 4.076455], [2.9375, 2.9375, 4.076455], [2.965502, -0.267033, 2.038227], [-0.068912, 2.735804, 2.038227], [2.909498, 0.267033, 6.114682], [0.068912, 3.139196, 6.114682]]}}], "superlattice": {"thicknesses_A": {"La₀.₅Bi₀.₅InO₃": 22.4, "PbZrO₃": 26.7}, "atoms_held": [1, 3, 6, 8, 11, 14, 17, 20, 23, 26, 29, 31, 34, 36, 39, 42, 45, 48, 51, 53, 56, 59, 63, 66, 70, 73, 76, 79, 82, 85, 89, 92, 95, 98, 102, 105, 108, 111, 115, 118], "structure_before_relaxing_A": {"symbols": ["O", "O", "O", "O", "O", "O", "O", "O", "O", "O", "O", "O", "O", "O", "O", "O", "O", "O", "O", "O", "O", "O", "O", "O", "O", "O", "O", "O", "O", "O", "O", "O", "O", "In", "In", "In", "In", "In", "In", "In", "In", "In", "In", "In", "La", "La", "La", "Bi", "Bi", "Bi", "La", "La", "Bi", "Bi", "Bi", "O", "O", "O", "O", "O", "O", "O", "O", "O", "O", "O", "O", "O", "O", "O", "O", "O", "O", "O", "O", "O", "O", "O", "O", "O", "O", "O", "O", "O", "O", "O", "O", "O", "O", "O", "O", "O", "O", "O", "Zr", "Zr", "Zr", "Zr", "Zr", "Zr", "Zr", "Zr", "Zr", "Zr", "Zr", "Zr", "Zr", "Pb", "Pb", "Pb", "Pb", "Pb", "Pb", "Pb", "Pb", "Pb", "Pb", "Pb", "Pb", "Pb"], "cell": [[5.875, 0.0, 0.0], [0.0, 5.875, 0.0], [0.0, 0.0, 49.139074]], "positions": [[1.118551, 1.811937, 48.593861], [1.118551, 1.811937, 7.607696], [1.118551, 1.811937, 15.760606], [4.006558, 1.104772, 8.549155], [4.006558, 1.104772, 16.702065], [1.868442, 4.770228, 48.742829], [1.868442, 4.770228, 7.756664], [1.868442, 4.770228, 15.909574], [4.756449, 4.063063, 8.698124], [4.756449, 4.063063, 16.851034], [0.644427, 0.25837, 2.038227], [0.644427, 0.25837, 10.191137], [0.644427, 0.25837, 18.344047], [2.170988, 3.182323, 2.038227], [2.170988, 3.182323, 10.191137], [2.170988, 3.182323, 18.344047], [1.118551, 1.811937, 4.621668], [1.118551, 1.811937, 12.774578], [1.118551, 1.811937, 20.927488], [4.006558, 1.104772, 3.68021], [4.006558, 1.104772, 11.83312], [4.006558, 1.104772, 19.98603], [1.868442, 4.770228, 4.4727], [1.868442, 4.770228, 12.62561], [1.868442, 4.770228, 20.77852], [4.756449, 4.063063, 3.531241], [4.756449, 4.063063, 11.684151], [4.756449, 4.063063, 19.837061], [5.230573, 5.61663, 6.114682], [5.230573, 5.61663, 14.267592], [3.704012, 2.692677, 6.114682], [3.704012, 2.692677, 14.267592], [3.704012, 2.692677, 22.420502], [0.0, 0.0, 0.0], [0.0, 0.0, 8.15291], [0.0, 0.0, 16.30582], [2.9375, 2.9375, 8.15291], [2.9375, 2.9375, 16.30582], [0.0, 0.0, 4.076455], [0.0, 0.0, 12.229365], [0.0, 0.0, 20.382275], [2.9375, 2.9375, 4.076455], [2.9375, 2.9375, 12.229365], [2.9375, 2.9375, 20.382275], [2.965502, 5.607967, 2.038227], [2.965502, 5.607967, 10.191137], [2.965502, 5.607967, 18.344047], [5.806088, 2.735804, 2.038227], [5.806088, 2.735804, 10.191137], [5.806088, 2.735804, 18.344047], [2.909498, 0.267033, 6.114682], [2.909498, 0.267033, 14.267592], [0.068912, 3.139196, 6.114682], [0.068912, 3.139196, 14.267592], [0.068912, 3.139196, 22.420502], [1.30396, 1.631605, 24.147052], [1.30396, 1.631605, 32.368151], [1.30396, 1.631605, 40.58925], [4.24146, 1.305895, 24.804502], [4.24146, 1.305895, 33.025601], [4.24146, 1.305895, 41.2467], [4.24146, 1.305895, 0.328725], [1.63354, 4.569105, 24.147052], [1.63354, 4.569105, 32.368151], [1.63354, 4.569105, 40.58925], [4.57104, 4.243395, 24.804502], [4.57104, 4.243395, 33.025601], [4.57104, 4.243395, 41.2467], [4.57104, 4.243395, 0.328725], [0.422273, 0.040241, 26.531052], [0.422273, 0.040241, 34.752151], [0.422273, 0.040241, 42.97325], [2.515227, 2.977741, 26.531052], [2.515227, 2.977741, 34.752151], [2.515227, 2.977741, 42.97325], [1.30396, 1.631605, 28.915052], [1.30396, 1.631605, 37.136151], [1.30396, 1.631605, 45.35725], [4.24146, 1.305895, 28.257601], [4.24146, 1.305895, 36.4787], [4.24146, 1.305895, 44.699799], [1.63354, 4.569105, 28.915052], [1.63354, 4.569105, 37.136151], [1.63354, 4.569105, 45.35725], [4.57104, 4.243395, 28.257601], [4.57104, 4.243395, 36.4787], [4.57104, 4.243395, 44.699799], [5.452727, 5.834759, 22.420503], [5.452727, 5.834759, 30.641602], [5.452727, 5.834759, 38.862701], [5.452727, 5.834759, 47.0838], [3.359773, 2.897259, 30.641602], [3.359773, 2.897259, 38.862701], [3.359773, 2.897259, 47.0838], [0.0, 0.0, 24.475777], [0.0, 0.0, 32.696876], [0.0, 0.0, 40.917975], [2.9375, 2.9375, 24.475777], [2.9375, 2.9375, 32.696876], [2.9375, 2.9375, 40.917975], [2.9375, 2.9375, -0.0], [0.0, 0.0, 28.586327], [0.0, 0.0, 36.807426], [0.0, 0.0, 45.028525], [2.9375, 2.9375, 28.586327], [2.9375, 2.9375, 36.807426], [2.9375, 2.9375, 45.028525], [3.001182, 5.81596, 26.531052], [3.001182, 5.81596, 34.752151], [3.001182, 5.81596, 42.97325], [5.811318, 2.87846, 26.531052], [5.811318, 2.87846, 34.752151], [5.811318, 2.87846, 42.97325], [2.873818, 0.05904, 22.420503], [2.873818, 0.05904, 30.641602], [2.873818, 0.05904, 38.862701], [2.873818, 0.05904, 47.0838], [0.063682, 2.99654, 30.641602], [0.063682, 2.99654, 38.862701], [0.063682, 2.99654, 47.0838]]}, "structure_after_relaxing_A": {"symbols": ["O", "O", "O", "O", "O", "O", "O", "O", "O", "O", "O", "O", "O", "O", "O", "O", "O", "O", "O", "O", "O", "O", "O", "O", "O", "O", "O", "O", "O", "O", "O", "O", "O", "In", "In", "In", "In", "In", "In", "In", "In", "In", "In", "In", "La", "La", "La", "Bi", "Bi", "Bi", "La", "La", "Bi", "Bi", "Bi", "O", "O", "O", "O", "O", "O", "O", "O", "O", "O", "O", "O", "O", "O", "O", "O", "O", "O", "O", "O", "O", "O", "O", "O", "O", "O", "O", "O", "O", "O", "O", "O", "O", "O", "O", "O", "O", "O", "O", "Zr", "Zr", "Zr", "Zr", "Zr", "Zr", "Zr", "Zr", "Zr", "Zr", "Zr", "Zr", "Zr", "Pb", "Pb", "Pb", "Pb", "Pb", "Pb", "Pb", "Pb", "Pb", "Pb", "Pb", "Pb", "Pb"], "cell": [[5.875, 0.0, 0.0], [0.0, 5.875, 0.0], [0.0, 0.0, 49.139074]], "positions": [[1.158864, 1.849333, 48.931319], [1.118551, 1.811937, 7.607696], [1.090426, 1.83465, 15.784028], [4.006558, 1.104772, 8.549155], [3.954688, 1.094508, 16.648944], [1.881744, 4.770889, 48.96429], [1.868442, 4.770228, 7.756664], [1.831016, 4.773604, 15.912714], [4.756449, 4.063063, 8.698124], [4.6464, 4.166135, 16.960968], [0.620853, 0.319212, 2.085713], [0.644427, 0.25837, 10.191137], [0.62054, 0.341112, 18.313312], [2.264953, 3.153695, 2.042033], [2.170988, 3.182323, 10.191137], [2.216502, 3.184611, 18.355527], [1.14694, 1.809646, 4.63291], [1.118551, 1.811937, 12.774578], [0.948615, 1.962498, 20.606954], [4.062514, 1.139077, 3.675012], [4.006558, 1.104772, 11.83312], [4.04996, 1.152002, 19.888083], [1.907168, 4.800463, 4.443706], [1.868442, 4.770228, 12.62561], [1.74755, 4.714433, 20.764618], [4.749483, 4.073618, 3.547616], [4.756449, 4.063063, 11.684151], [4.83788, 4.012063, 20.149485], [5.233013, 5.624552, 6.127735], [5.230573, 5.61663, 14.267592], [3.714198, 2.685546, 6.127737], [3.704012, 2.692677, 14.267592], [3.541135, 3.050012, 22.444884], [0.019739, -0.056608, 0.034089], [0.0, 0.0, 8.15291], [-0.036979, -0.006518, 16.291643], [2.9375, 2.9375, 8.15291], [2.954938, 2.957526, 16.305305], [0.006918, -0.024466, 4.101916], [0.0, 0.0, 12.229365], [-0.00847, 0.073386, 20.363813], [2.963713, 2.947567, 4.087102], [2.9375, 2.9375, 12.229365], [2.892281, 2.873718, 20.402962], [2.98591, 5.614346, 2.088457], [2.965502, 5.607967, 10.191137], [2.964762, 5.613219, 18.286361], [5.812692, 2.6448, 1.989211], [5.806088, 2.735804, 10.191137], [5.911914, 2.654182, 18.447966], [2.913457, 0.271447, 6.122601], [2.909498, 0.267033, 14.267592], [0.070945, 3.122335, 6.105111], [0.068912, 3.139196, 14.267592], [-0.116109, 3.366509, 22.176271], [1.377715, 1.597853, 24.152103], [1.30396, 1.631605, 32.368151], [1.384182, 1.578145, 40.573499], [4.329936, 1.377874, 24.819356], [4.24146, 1.305895, 33.025601], [4.406032, 1.503736, 41.23512], [4.156453, 1.327553, 0.514884], [1.667048, 4.570712, 24.149814], [1.63354, 4.569105, 32.368151], [1.542704, 4.514844, 40.571974], [4.55065, 4.308549, 24.848573], [4.57104, 4.243395, 33.025601], [4.39065, 4.445428, 41.233985], [4.604641, 4.165501, 0.540356], [0.447242, -0.13918, 26.538291], [0.422273, 0.040241, 34.752151], [0.364755, 0.184371, 42.976853], [2.576409, 3.107124, 26.532023], [2.515227, 2.977741, 34.752151], [2.553894, 3.116242, 42.972032], [1.37443, 1.580796, 28.914048], [1.30396, 1.631605, 37.136151], [1.365166, 1.598659, 45.300608], [4.321697, 1.374902, 28.302966], [4.24146, 1.305895, 36.4787], [4.425501, 1.539857, 44.726672], [1.600836, 4.524323, 28.936166], [1.63354, 4.569105, 37.136151], [1.556431, 4.536877, 45.303016], [4.522915, 4.312046, 28.237168], [4.57104, 4.243395, 36.4787], [4.360758, 4.473795, 44.72895], [5.449994, 5.595128, 22.458431], [5.48386, 5.738849, 30.641298], [5.452727, 5.834759, 38.862701], [5.510799, 6.097436, 47.086556], [3.370176, 3.057736, 30.645278], [3.359773, 2.897259, 38.862701], [3.252626, 3.116665, 47.10932], [0.024847, 0.085148, 24.522996], [0.0, 0.0, 32.696876], [-0.00618, -0.01663, 40.906401], [2.927478, 2.901146, 24.491227], [2.9375, 2.9375, 32.696876], [2.935831, 2.923005, 40.902811], [2.901592, 2.906408, 0.009816], [0.008541, 0.044749, 28.594983], [0.0, 0.0, 36.807426], [-0.004066, -0.064627, 45.032679], [2.943975, 2.894036, 28.59862], [2.9375, 2.9375, 36.807426], [2.917695, 2.885924, 45.012898], [3.009974, 5.657382, 26.523126], [3.001182, 5.81596, 34.752151], [3.006026, 5.595388, 42.975241], [5.773237, 3.093972, 26.521014], [5.811318, 2.87846, 34.752151], [5.793447, 2.642424, 42.978904], [2.862567, -0.059115, 22.472859], [2.870802, -0.096976, 30.623795], [2.873818, 0.05904, 38.862701], [2.892526, -0.245019, 47.046518], [0.06266, 3.06811, 30.638448], [0.063682, 2.99654, 38.862701], [0.009762, 2.628878, 47.04035]]}}, "run_times": ["r²SCAN relaxation of a strained layer in the DFT code, 4 runs (20 atoms): 29 to 111 s each on 16 vCPUs (AMD EPYC).", "r²SCAN bands and permittivity of a strained layer in the DFT code, 2 runs (20 atoms): 72 to 80 s each on 16 vCPUs (AMD EPYC).", "r²SCAN, HSE06, dielectric-dependent hybrid and spin–orbit levels of a strained layer in the DFT code, 2 runs (20 atoms): 122 to 183 s each on 16 vCPUs (AMD EPYC).", "r²SCAN relaxation of the superlattice (120 atoms): 612 s on 16 vCPUs (Intel Xeon)."]}